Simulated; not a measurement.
{"formula": "HgAsP", "space_group": "P3m1", "property": "Seebeck coefficient against doping and temperature", "of": {"carriers": "holes"}, "method": {"name": "Boltzmann equation at a constant relaxation time, on r²SCAN's bands with spin–orbit coupling and without rVV10", "program": "The DFT code and BoltzTraP2 26.3.1", "known_error": "In our tests on 18 doped crystals with gaps under 1 eV in r²SCAN, it missed 76 measured coefficients by 24 μV/K in the median, and nine in ten by under 100."}, "notes": ["BoltzTraP2 interpolated the bands from 520 k-points that symmetry leaves distinct, and misses further points near the edges by about 1 meV.", "The undoped values hang on the gap, and the coefficient above all on the assumption that electrons and holes have the same relaxation time. At 300 K they hold only for a perfect crystal, since a real one's defects can outnumber so few carriers.", "Each mass is that of one parabolic band with as many holes and the same conductivity or Seebeck coefficient. Those are of the holes alone, and count the undoped crystal's own among them.", "While one sign of carrier conducts, the coefficient depends on how the relaxation time changes with energy, and not on its length. The second set of values has scattering in proportion to the density of states, which in doped crystals missed measurements by more, nearly always falling short, and sometimes had the wrong sign.", "Doping only moves the Fermi level in the static crystal's bands, which is crude at 10²¹ per cm³. Phonon drag and polarons are left out, and whether the crystal can be so doped or so heated isn't calculated.", "The remaining notes are on the crystal's structure and ground state.", "Without spin–orbit coupling, a narrow gap in r²SCAN+rVV10 of a compound of Sb, Te, Hg or Tl can be too wide as well as too narrow."], "caution": "Some of these results are doubtful; see the notes after them.", "structure": {"cell": {"a": 3.414, "c": 7.417}, "sites": [["Hg", "1a", 0, 0, 0], ["As", "1b", "1/3", "2/3", 0.4239], ["P", "1c", "2/3", "1/3", 0.6001]], "relaxed_in": "r²SCAN+rVV10", "starting_structure": "a calculated one from the Alexandria database"}, "values": {"net_doping_per_cm3": [1e+18, 1e+19, 1e+20, 1e+21], "seebeck_coefficient_microvolt_per_K": {"300 K": [545, 347, 153, 35], "600 K": [97, 396, 219, 73], "900 K": [-106, 106, 259, 110]}, "seebeck_coefficient_with_scattering_by_density_of_states_microvolt_per_K": {"300 K": [531, 334, 143, 8], "600 K": [-189, 343, 200, 28], "900 K": [-197, -56, 215, 51]}, "seebeck_coefficient_by_axis_microvolt_per_K": {"a": {"300 K": [595, 398, 198, 76], "600 K": [-443, 310, 286, 142], "900 K": [-366, -279, 307, 190]}, "c": {"300 K": [543, 345, 150, 27], "600 K": [435, 405, 213, 56], "900 K": [218, 324, 252, 85]}}, "conductivity_over_relaxation_time_1e18_per_ohm_m_s": {"300 K": [0.086, 0.85, 8.3, 67], "600 K": [0.2, 0.81, 7.8, 68], "900 K": [1.6, 1.6, 7.5, 67]}, "conductivity_over_relaxation_time_by_axis_1e18_per_ohm_m_s": {"a": {"300 K": [0.0064, 0.065, 0.75, 17], "600 K": [0.12, 0.11, 1.0, 20], "900 K": [1.3, 0.87, 1.5, 24]}, "c": {"300 K": [0.24, 2.4, 23, 170], "600 K": [0.38, 2.2, 21, 160], "900 K": [2.1, 3.1, 20, 150]}}, "undoped_seebeck_coefficient_microvolt_per_K": {"300 K": -257, "600 K": -163, "900 K": -129}, "undoped_seebeck_coefficient_with_scattering_by_density_of_states_microvolt_per_K": {"300 K": -674, "600 K": -329, "900 K": -207}, "undoped_seebeck_coefficient_by_axis_microvolt_per_K": {"a": {"300 K": -841, "600 K": -490, "900 K": -369}, "c": {"300 K": 540, "600 K": 291, "900 K": 197}}, "undoped_conductivity_over_relaxation_time_1e18_per_ohm_m_s": {"300 K": 0.001, "600 K": 0.21, "900 K": 1.6}, "undoped_conductivity_over_relaxation_time_by_axis_1e18_per_ohm_m_s": {"a": {"300 K": 0.00089, "600 K": 0.19, "900 K": 1.4}, "c": {"300 K": 0.0013, "600 K": 0.27, "900 K": 2.1}}, "undoped_carriers_of_each_sign_per_cm3": {"300 K": 3900000000000000.0, "600 K": 8.8e+17, "900 K": 7.2e+18}, "fermi_level_below_the_valence_band_top_eV": {"300 K": [-0.11, -0.05, 0.03, 0.26], "600 K": [-0.24, -0.14, -0.01, 0.25], "900 K": [-0.27, -0.23, -0.06, 0.23]}, "conductivity_mass_in_electron_masses": {"300 K": [0.33, 0.33, 0.34, 0.42], "600 K": [0.36, 0.36, 0.36, 0.42], "900 K": [0.38, 0.38, 0.38, 0.42]}, "seebeck_mass_in_electron_masses": {"300 K": [1.5, 1.5, 1.4, 1.2], "600 K": [1.3, 1.3, 1.2, 1.3], "900 K": [1.2, 1.2, 1.2, 1.4]}, "highest_power_factor_over_relaxation_time_1e10_W_per_m_K2_s": {"300 K": 20, "600 K": 40, "900 K": 82}, "doping_at_that_power_factor_per_cm3": {"300 K": 8e+19, "600 K": 2e+20, "900 K": 1e+21}, "seebeck_coefficient_at_that_power_factor_microvolt_per_K": {"300 K": 169, "600 K": 160, "900 K": 110}, "gap_of_these_bands_eV": 0.46}, "ground_state": {"method": "r²SCAN+rVV10", "program": "dft", "energy_above_hull_meV_per_atom": 66, "magnetic_order": "none"}, "notes_on_the_results": {"notes": ["The undoped crystal's own electrons and holes change the coefficient by 10 μV/K or more up to 10¹⁹ per cm³ at 600 K and up to 10¹⁹ at 900 K, and the second set's often at heavier doping and lower temperature too. Those values, of which some even have their sign reversed, hang on the gap, and on giving electrons and holes the same relaxation time. r²SCAN usually makes a gap too narrow. HSE06 gives these bands a gap of 0.61 eV.", "The bands have a gap of 0.46 eV, against a gap of 0.56 eV without spin–orbit coupling.", "Within 0.3 eV of their top, the valence bands have maxima at Γ (one valley) and at L (3 valleys, 0.26 eV lower). Valleys with a barrier of under 15 meV between them count as one.", "The values without an axis are for grains of all orientations side by side. It can conduct under 5% as well in the plane of a and b as it does at best, so the coefficient there is of little use, and a few carriers of the other sign can set it.", "The highest power factor is sought among the dopings of 10¹⁷ to 10²¹ per cm³ that give the coefficient the carriers' own sign, and leave the Fermi level within 0.5 eV of the gap. At 900 K it is still rising at one of those limits."]}, "run_times": {"this_property": ["r²SCAN single point, 2 runs (3 atoms): 5 s (144 k-points) and 7 s (605 k-points) on 4 vCPUs (AMD EPYC).", "r²SCAN single point with band energies, 2 runs (3 atoms, 405 k-points): 7 s (bands at 45 k-points) and 18 s (bands at 213 k-points) on 4 vCPUs (AMD EPYC).", "r²SCAN+SOC single point with band energies (3 atoms, 243 k-points, bands at 68 k-points): 10 s on 4 vCPUs (AMD EPYC).", "r²SCAN+SOC single point with band energies, 2 runs (3 atoms, 243 k-points): 7 s (bands at 228 k-points) and 9 s (bands at 264 k-points) on 16 vCPUs (AMD EPYC).", "BoltzTraP2, band interpolation and Boltzmann transport (3 atoms, 10 bands, 520 irreducible k-points): 13 s on 4 vCPUs (Intel Xeon).", "BoltzTraP2, band interpolation and search for valleys (3 atoms, 10 bands, 520 irreducible k-points): 7 s on 4 vCPUs (Intel Xeon).", "Together these used 8.7 vCPU-minutes."]}}